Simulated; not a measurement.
{"formula": "LiPbAs", "space_group": "R-3m", "property": "relaxed structure and formation energy", "method": {"name": "r²SCAN+rVV10", "program": "dft", "known_error": "On layered crystals in our tests, it missed measured formation enthalpies by 0.08 eV per atom and volumes by 1.9% on average. Its competing phases and elements may have used any of our builds. Put on one zero, their energies agreed within 0.13 meV per atom in nine of ten, but about one magnetic run in fifty ended in another state."}, "notes": ["A learned potential took the relaxation's first steps, and DFT finished it. No distortion of lower symmetry was looked for, except any that an order of spins or orbitals brings, so the crystal may be unstable against one.", "The values with spin–orbit coupling rest on a further run, with no atom moved. All the others leave it out. In our tests on four compounds of Pb, formation energies lay 0.12 eV per atom below measured enthalpies on average without the coupling, and 0.03 below with it.", "The hull is built from a list of measured and predicted phases of these elements, in the same method. Most of those were relaxed by a learned potential and then loosely by DFT, which in a few left the potential's cell as it was.", "Without spin–orbit coupling, which lowers free atoms of Tl, Pb, Bi and Po, the cohesive energy is too high.", "The formation energy is relative to bcc Li, fcc Pb and grey As.", "Our list of phases has no other structure of this formula, so none was compared.", "Its two gaps alone don't show whether spin–orbit coupling has inverted the bands."], "caution": "Some of these results are doubtful; see the notes after them.", "values": {"formation_energy_eV_per_atom": -0.445, "energy_above_hull_meV_per_atom": 0, "cohesive_energy_eV_per_atom": 3.04, "band_gap_eV": 0.0, "states_at_fermi_level_per_eV_per_atom": 0.005, "unenhanced_sommerfeld_coefficient_mJ_per_K2_per_mol_of_atoms": 0.012, "density_g_per_cm3": 6.63, "volume_Å3_per_atom": 24.13, "magnetic_order": "none", "formation_energy_with_spin_orbit_eV_per_atom": -0.412, "band_gap_with_spin_orbit_eV": 0.1, "dimensions_of_bonding": 2, "is_polar": false, "nearest_neighbours_Å": {"Li–As": 2.63, "Pb–As": 2.87}, "neighbours": {"Li": "4 As (3 at 2.63 and 1 at 2.64 Å), 3 Li at 3.00 Å and 3 Pb at 3.44 Å [LiAs₄ tetrahedron]", "Pb": "3 As at 2.87 Å, 3 Li at 3.44 Å and 3 Pb at 3.63 Å", "As": "4 Li (3 at 2.63 and 1 at 2.64 Å) and 3 Pb at 2.87 Å"}, "lowest_mixture_of_other_formulas": [{"formula": "Pb3As2", "space_group": "R-3m", "share_of_atoms": 0.556, "formation_energy_eV_per_atom": -0.105, "structure_is_from": "Alexandria"}, {"formula": "Li3As", "space_group": "P6_3/mmc", "share_of_atoms": 0.444, "formation_energy_eV_per_atom": -0.815, "structure_is_from": "the Materials Project"}], "energy_above_that_mixture_meV_per_atom": -24}, "structure": {"cell": {"a": 4.264, "c": 27.582}, "sites": [["Li", "6c", 0, 0, 0.1977], ["Pb", "6c", 0, 0, 0.3818], ["As", "6c", 0, 0, 0.1019]], "relaxed_in": "r²SCAN+rVV10", "before_relaxation": {"source": "a guess, made by putting other elements into another crystal's structure, and relaxing or resizing it with learned potentials", "space_group": "R-3m", "cell": {"a": 4.281, "c": 28.412}, "sites": [["Li", "6c", 0, 0, 0.1977], ["Pb", "6c", 0, 0, 0.3856], ["As", "6c", 0, 0, 0.1039]]}}, "notes_on_the_results": {"notes": ["The states at the Fermi level are averaged over about 0.1 eV. The mesh of k-points doesn't resolve so few, so they and the Sommerfeld coefficient are only rough.", "Through its 4 As, Li shares edges with 3 Li and 3 Pb, and corners with 6 Li (Li–As–Li 108°) and 6 Pb. Through its 3 As, Pb shares edges with 3 Li, and corners with 6 Li and 6 Pb (Pb–As–Pb 96°).", "The strongest bonds, judged by their lengths, form layers, and the shortest contact between those is Pb–Pb at 3.63 Å.", "No moments survive from a start with parallel spins.", "Any gap is under 0.05 eV, as the valence and conduction bands touch or nearly do. They are at most 0.03 eV apart.", "Its bands, in r²SCAN+rVV10, touch or overlap only slightly, and that functional can close a real gap."]}, "run_times": {"relaxation_and_ground_state": ["The learned potential PET-MAD, first guess at the structure, which DFT may not use (6 atoms): 14 s on 4 vCPUs (AMD EPYC).", "r²SCAN+rVV10 single point, 3 runs (6 atoms): from 7 s (81 k-points, spin-polarised) to 9 s (256 k-points, light settings) on 4 vCPUs (Intel Xeon), summing to 25 s.", "r²SCAN+rVV10 relaxation, 2 runs (6 atoms): 12 s (338 k-points, 7 steps) and 16 s (722 k-points, 3 steps) on 16 vCPUs (Intel Xeon).", "r²SCAN+rVV10 single point with band energies, 2 runs (6 atoms, 392 k-points): 7 s (bands at 180 k-points) and 10 s (bands at 540 k-points) on 16 vCPUs.", "r²SCAN+rVV10 single point with band energies (6 atoms, 392 k-points, bands at 3 k-points): 9 s on 4 vCPUs (Intel Xeon).", "r²SCAN+rVV10 single point with density of states (6 atoms, 196 k-points, 1,568-point k-mesh for the density of states): 5 s on 16 vCPUs (Intel Xeon).", "r²SCAN+rVV10+SOC single point with density of states (6 atoms, 196 k-points, 1,568-point k-mesh for the density of states): 40 s on 16 vCPUs (Intel Xeon).", "r²SCAN+rVV10+SOC single point with band energies, 2 runs (6 atoms, 196 k-points): 9 s (bands at 10 k-points) and 12 s (with a search for the band edges over many further k-points) on 16 vCPUs (Intel Xeon).", "Together these used 33 vCPU-minutes."]}}